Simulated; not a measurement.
{"formula": "Sc3CBi", "space_group": "Cmmm", "property": "plasma frequency and Fermi velocity", "method": {"name": "r²SCAN", "program": "The DFT code and BoltzTraP2 26.3.1", "known_error": "In our tests on 28 metals, its plasma frequencies missed the measured ones by 13% in the median and were mostly too high, most of all in the magnets Fe and FeSn, at 1.7 and 2.6 times the measured."}, "notes": ["BoltzTraP2 interpolated the bands from 1199 irreducible k-points. The sums over the Fermi surface are at 300 K, without spin–orbit coupling. The plasma frequency is Drude's, unscreened. All electrons are taken to have one mean free path λ, which isn't calculated. Correlations that make electrons heavier are left out.", "These are the figures of the magnetic order that is given, and can change much with that order."], "caution": "The crystal's structure or ground state is in some doubt; see the notes after the results.", "values": {"plasma_frequency_eV": 2.52, "rms_fermi_velocity_1e5_m_per_s": 3.04, "resistivity_times_mean_free_path_1e-16_ohm_m2": 25.1, "lowest_plasma_frequency_eV": 1.98, "highest_plasma_frequency_eV": 2.94, "resistivity_times_mean_free_path_along_best_axis_1e-16_ohm_m2": 19.6, "resistivity_times_mean_free_path_along_worst_axis_1e-16_ohm_m2": 39.6, "spin_polarisation_of_current_percent": -4}, "structure": {"cell": {"a": 6.383, "b": 13.601, "c": 4.497}, "sites": [["Sc", "4e", 0.25, 0.25, 0], ["Sc", "4g", 0.2315, 0, 0], ["Sc", "4j", 0, 0.1288, 0.5], ["C", "4i", 0, 0.1295, 0], ["Bi", "4j", 0, 0.3652, 0.5]], "relaxed_in": "r²SCAN", "starting_structure": "a calculated one from the Alexandria database"}, "ground_state": {"method": "r²SCAN", "program": "dft", "energy_above_hull_meV_per_atom": 0, "magnetic_order": "ferromagnetic", "kind_of_order_is_decided_in_this_method": false}, "notes_on_the_results": {"notes": ["The plasma frequency is 2.94 eV along c, 2.56 along a and 1.98 along b, with a root mean square of 2.52.", "The resistivity times λ is 19.6 × 10⁻¹⁶ Ω m² along c, 23.1 along a and 39.6 along b, with a harmonic mean of 25.1.", "The mean plasma frequency is 1.75 eV for the majority spin and 1.82 eV for the minority spin, which add in squares. In these sums the two spins have 0.27 and 0.24 states per eV and atom, with root-mean-square velocities of 2.91 and 3.18 × 10⁵ m/s. With one relaxation time, the current's spin polarisation is 4%, in favour of the minority spin.", "The remaining notes are on the crystal's structure and ground state.", "The magnetic order is undecided, since the lowest states are too close to rank with confidence. DFT often gives a metal weak moments that the real one lacks, so this one's may not be real."]}, "run_times": {"this_property": ["r²SCAN single point with band energies, 8 runs (10 atoms, 480 k-points, spin-polarised): from 16 s (bands at 195 k-points) to 40 s (bands at 320 k-points) on 16 vCPUs (AMD EPYC), summing to 4.4 min.", "BoltzTraP2, band interpolation and Boltzmann transport, 4 runs (10 atoms, 11 bands): from 3 s (79 irreducible k-points) to 9 s (1,199 irreducible k-points) on 4 vCPUs (AMD EPYC), summing to 19 s.", "Together these used 72 vCPU-minutes."]}}